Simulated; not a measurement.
{"formula": "NbF5", "space_group": "Pnma", "property": "orbital make-up of the electronic states", "method": {"name": "r²SCAN+rVV10, with Löwdin's projections of the states", "program": "our DFT code", "known_error": "In our tests on 61 crystals, our DFT code and VASP agreed within 0.05 eV on a centre and 1 point on a share nine times in ten, but another choice of orbitals often changes a share by 10 to 60% of itself, and typically moves a centre by 0.1 eV, or by 0.3 for an early metal's d and 0.7 for a metal's p."}, "notes": ["Our DFT code projects the states on free atoms' orbitals, made orthogonal by Löwdin's method, and our own script averages over energy, so counts and shares are approximate.", "A shell's centre is the mean energy of the middle 80% of its filled states, over all its element's atoms, and its marks are the means around their 10% and 90% points. Its count includes its share of the bonds, so a formally empty shell has one too.", "What a shell has below the lowest energy that is counted, as in the 2s bands of N, O and F, is left out, so its count can be short.", "Energies are from the valence-band top, and states are counted down to −12 eV. A shell may have gaps between its marks, so its centre is a mean and needn't be a level. Weight in a distant band can pull a mark far out, and the centre too.", "The shares of the highest filled and the lowest empty state are means over any states that are degenerate with them. Those within 0.3 eV can differ, since a flatter band nearby can outweigh that state.", "The rest of the states lies in shells that aren't named, such as most elements' outer s, or in no orbital, as between the atoms. Most metals' empty p shells aren't projected on, so their neighbours' counts and shares take in part of that weight.", "The remaining notes are on the crystal's structure and ground state.", "The gap of a halide in r²SCAN+rVV10 is typically 25 to 35% too narrow, by our tests."], "structure": {"cell": {"a": 5.345, "b": 8.64, "c": 8.018}, "sites": [["Nb", "4c", 0.2335, 0.25, 0.0594], ["F", "4c", 0.048, 0.25, 0.5303], ["F", "4c", 0.0547, 0.25, 0.8659], ["F", "4c", 0.4247, 0.25, 0.2905], ["F", "8d", 0.2247, 0.0384, 0.1034]], "relaxed_in": "r²SCAN+rVV10", "starting_structure": "a guess, made by putting other elements into another crystal's structure, and relaxing or resizing it with learned potentials"}, "values": {"filled_shells": {"Nb 4d": {"electrons_per_atom": 2.2, "centre_eV": -2.85, "lower_mark_eV": -4.1, "upper_mark_eV": -1.9}, "F 2p": {"electrons_per_atom": 5.4, "centre_eV": -1.43, "lower_mark_eV": -3.3, "upper_mark_eV": -0.3}}, "shares_within_0.3_eV_of_the_valence_band_top_percent": {"F 2p": 99, "Nb 4d": 1}, "shares_within_0.3_eV_of_the_conduction_band_bottom_percent": {"Nb 4d": 76, "F 2p": 21, "the rest": 3}, "shares_of_the_highest_filled_state_percent": {"F 2p": 99, "the rest": 1}, "shares_of_the_lowest_empty_state_percent": {"Nb 4d": 78, "F 2p": 19, "the rest": 3}}, "ground_state": {"method": "r²SCAN+rVV10", "program": "our DFT code", "energy_above_hull_meV_per_atom": 25, "magnetic_order": "none"}, "notes_on_the_results": {"notes": ["The remaining notes are on the crystal's structure and ground state.", "The crystal lies 25 meV per atom above another structure of this formula, one from the Materials Project in space group C2/m."]}, "run_times": {"this_property": ["Our DFT code, r²SCAN+rVV10 single point with density of states (24 atoms, 45 k-points, 539-point k-mesh for the density of states): 28 s on 16 vCPUs (AMD EPYC)."]}}